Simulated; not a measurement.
{"formula": "MgTi2O5", "space_group": "Cmcm", "property": "an insulator's optical gap, which is its quasiparticle gap less the exciton's binding", "method": {"name": "G₀W₀ with the Bethe–Salpeter equation, starting from the crystal as relaxed in r²SCAN", "program": "dft", "as_run": ["Optical gap by G₀W₀ and the Bethe–Salpeter equation, in the DFT code, from r²SCAN's states on its structure from r²SCAN. Spin–orbit coupling, phonons and the ions' screening are left out."], "by_quantity": ["optical gap: G₀W₀ and the Bethe–Salpeter equation, for the lowest exciton, which may be dark or indirect"], "in_general": "The lowest singlet exciton's binding energy is taken off G₀W₀'s gap from r²SCAN. Spin–orbit coupling, phonons and the ions' screening are left out. The result missed 45 measured optical gaps above 3 eV by 0.4 eV on average, against HSE06's 0.8. It averaged 0.3 eV too low above 5 eV. Those tests extrapolated the basis, where this calculation takes the DFT code's correction for it, and their errors needn't hold where compact d or f levels form a band edge. The DFT code calculates the quasiparticle levels and solves the equation. Our own scripts extrapolate both in k-points, apply the DFT code's correction for the incomplete basis, subtract the binding from the gap, and use the Wannier–Mott formula for an exciton that is too wide.", "caveats": ["No parameter was fitted to measurement, but r²SCAN is G₀W₀'s usual start here because it came nearest to measured gaps in tests, which may have included this crystal.", "Real samples have Mg and Ti partly exchanged. This is the fully ordered structure."]}, "notes": ["Optical gap by G₀W₀ and the Bethe–Salpeter equation, in the DFT code, from r²SCAN's states on its structure from r²SCAN. Spin–orbit coupling, phonons and the ions' screening are left out."], "caution": "Some of these results are doubtful; see the notes after them.", "structure": {"cell": {"a": 3.728, "b": 9.724, "c": 10.015}, "sites": [["Mg", "4c", 0, 0.196, 0.25], ["Ti", "8f", 0, 0.1328, 0.5672], ["O", "4c", 0, 0.7833, 0.25], ["O", "8f", 0, 0.0465, 0.113], ["O", "8f", 0, 0.3137, 0.0623]], "relaxed_in": "r²SCAN", "starting_structure": "a calculated one from the Materials Project"}, "values": {"optical_gap_by_G₀W₀_and_the_Bethe–Salpeter_equation_in_eV": 4.05, "energy_of_the_lowest_direct_exciton_by_G₀W₀_and_the_Bethe–Salpeter_equation_in_eV": 4.1, "excess_of_the_least_direct_gap_over_the_band_gap_by_G₀W₀_before_the_exciton_in_eV": 0.05, "binding_energy_of_the_exciton_that_the_optical_gap_counts_in_eV": 0.67, "band_gap_by_G₀W₀_before_the_exciton_in_eV": 4.72, "is_found_to_have_a_dark_or_weak_lowest_exciton_with_no_bright_line_within_0.4_eV_(counted_as_no_if_its_brightness_isn't_calculated)": false}, "notes_on_the_results": {"notes": ["Band gap by G₀W₀: 4.72 eV, indirect, from Γ to the zone-boundary point k = (0, 1, 0). The least direct gap is 4.77 eV, at Γ. Other k-points, in another valley or along a flat band, lie so near an edge in energy that whether the gap is direct is too close to tell. Taken at face value, the conduction band is 0.05 eV higher at Γ than at the zone-boundary point k = (0, 1, 0). Here k is in the reciprocal axes of the conventional cell.", "On r²SCAN's bands, all moved by one shift, the equation binds the lowest singlet exciton by 0.72 eV below the least direct gap, with an electronic permittivity of 4.39 in the random-phase approximation, after numerical corrections to the 0.70 and 0.70 eV that meshes of 48 and 108 k-points give. On G₀W₀'s own levels, by a run on a coarse mesh, that becomes 0.67 eV.", "The lowest singlet is dark, with an oscillator strength under 0.0001 per nm³. It sets the optical gap all the same, since it can still absorb a little, by itself or with a phonon. The first bright line lies about 182 meV above it.", "Optical gap: 4.05 eV, with a numerical error of about 0.25 eV. That error's share from the basis isn't measured for this crystal, but is taken as 40% of G₀W₀'s correction for it, and at least 0.25 eV. The binding energy is taken off the band gap, which lies a little under the least direct one.", "The compact d levels of Ti converge very slowly with the basis in GW, so where they form a band edge, the gap rests on the DFT code's correction for that basis, and may be off by a few tenths of an eV. But its accuracy isn't established for Ti, where the error may be larger."], "on_the_method": {"caveats": ["The compact d levels of Ti converge very slowly with the basis in GW, so where they form a band edge, the gap rests on the DFT code's correction for that basis, and may be off by a few tenths of an eV. But its accuracy isn't established for Ti, where the error may be larger."], "uncertainty_of_the_calculation": {"optical gap": "0.25 eV"}}}, "run_times": {"this_calculation": ["G₀W₀@r²SCAN quasiparticle energies with their ground state, 2 runs (16 atoms, 476 bands, 100 eV screening cutoff): 3.1 min (12 k-points) and 11 min (24 k-points) on 4 vCPUs (Intel Xeon).", "G₀W₀@r²SCAN quasiparticle energies without the basis correction, with their ground state (16 atoms, 24 k-points, 476 bands, 100 eV screening cutoff): 47 s on 4 vCPUs (Intel Xeon).", "G₀W₀@r²SCAN quasiparticle energies with the basis correction, with their ground state (16 atoms, 24 k-points, 350 bands, 101 eV screening cutoff): 47 s on 4 vCPUs (Intel Xeon).", "r²SCAN single point with band energies, 2 runs (16 atoms): 11 s (48 k-points, bands at 9 k-points) and 43 s (240 k-points, bands at 23 k-points) on 4 vCPUs.", "r²SCAN single point with band energies (16 atoms, 240 k-points, bands at 53 k-points): 16 s on 16 vCPUs (Intel Xeon).", "r²SCAN DFPT permittivity and Born charges with their ground state (16 atoms, 80 k-points): 90 s on 16 vCPUs (Intel Xeon).", "BSE@r²SCAN singlet and triplet excitons with their ground state and RPA screening, 4 runs (16 atoms, 17 valence and 12 conduction bands, 146 empty bands in the screening, 50 eV screening cutoff): from 32 s (48 k-points) to 96 s (108 k-points) on 16 vCPUs, summing to 3.3 min.", "BSE@r²SCAN singlet and triplet excitons with their ground state and RPA screening (16 atoms, 30 k-points, 30 valence and 47 conduction bands, 476 empty bands in the screening, 110 eV screening cutoff): 2.2 min on 32 vCPUs (Intel Xeon).", "BSE@G₀W₀@r²SCAN singlet exciton with its quasiparticle energies and ground state (16 atoms, 48 k-points, 17 valence and 12 conduction bands, 412 empty bands in the screening, 100 eV screening cutoff): 7.2 min on 16 vCPUs (AMD EPYC).", "Together these used 5.5 vCPU-hours."]}}